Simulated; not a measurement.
{"formula": "Ca4MgSi2N6", "space_group": "Fddd", "property": "point defect", "of": {"defect": "Mg vacancy"}, "method": {"name": "HSE06 supercell at one k-point, with the atoms held where r²SCAN left them after a search in PBEsol, and corrected for its size", "program": "VASP 6.6.1, with our DFT code for the band gap and the permittivities, and pydefect 0.10.1 for the correction"}, "notes": ["Charges from +2 to −2 were calculated, in a supercell of 78 atoms whose images lie 9.6 Å apart. There, at one mean-value k-point, away from Γ, VASP relaxed 18 defect structures with PBEsol, and then, with r²SCAN, the best at each charge that the defect held. A relaxation stops, often at its first step in the second functional, once it is predicted to gain under 4 meV more in the first or 8 meV in the second, and that gain is counted. One that runs out of steps may have up to 50 meV left. The size correction (after Kumagai and Oba) uses a static permittivity of 13 to 35 by axis.", "VASP then ran HSE06 on six of the defect's structures and on the perfect cell, with the atoms held. Those are the states that were stable in r²SCAN or might become so, and the hybrid hasn't tested any other charge. The valence-band top is the perfect cell's highest level, moved by r²SCAN's step from its k-point to the true top, and the gap of 3.6 eV is HSE06's by our DFT code.", "Only the nearest neighbours are listed, so longer bonds may be left out.", "The remaining notes are on the crystal's structure and ground state.", "The gap in r²SCAN is typically 20 to 30% too narrow, by our tests."], "caution": "Some of these results are doubtful; see the notes after them.", "structure": {"origin_choice": 2, "cell": {"a": 7.559, "b": 9.624, "c": 19.273}, "sites": [["Ca", "16g", 0.125, 0.125, 0.2876], ["Ca", "16g", 0.125, 0.125, 0.4729], ["Mg", "8a", 0.125, 0.125, 0.125], ["Si", "16e", 0.4682, 0.125, 0.125], ["N", "16f", 0.125, 0.4852, 0.125], ["N", "32h", 0.0884, 0.371, 0.4481]], "relaxed_in": "r²SCAN", "starting_structure": "a guess, made by putting other elements into another crystal's structure, and relaxing or resizing it with learned potentials"}, "values": {"host_band_gap_eV": 3.65, "stable_charges": [2, 1, -1, -2], "further_charges_may_be_stable": true, "transition_levels": [{"charges": "+2/+1", "above_valence_band_eV": 0.19, "below_conduction_band_eV": 3.46}, {"charges": "+1/-1", "above_valence_band_eV": 0.49, "below_conduction_band_eV": 3.16}, {"charges": "-1/-2", "above_valence_band_eV": 0.79, "below_conduction_band_eV": 2.86}]}, "ground_state": {"method": "r²SCAN", "program": "our DFT code", "energy_above_hull_meV_per_atom": 0, "magnetic_order": "none"}, "notes_on_the_results": {"notes": ["As the Fermi level rises through the gap, the defect's charge goes from +2 to +1, then −1, then −2. (+2/+1) lies 0.19 eV above the valence-band top and 3.46 eV below the conduction-band bottom. (+1/−1) lies 0.49 eV above the valence-band top and 3.16 eV below the conduction-band bottom. It takes more than one electron at once (negative U), and there the charge 0 lies 0.27 eV higher. (−1/−2) lies 0.79 eV above the valence-band top and 2.86 eV below the conduction-band bottom.", "Counting from the valence-band top, the study from r²SCAN's energies, in the same gap, has (+2/+1) at 0.21 eV; (+1/−1) unsettled at 0.28 eV; (−1/−2) at 1.08 eV. Not all of that study's levels are settled.", "At a charge of −2, its 4 nearest N (at first 2.14 Å away) move about 0.2 Å outwards, and its 2 nearest Si (at first 2.59 Å away) move by under 0.05 Å on average. At a charge of −1, with one unpaired electron and 50% of the atoms' spin on two N, its 4 nearest N (at first 2.14 Å away) move about 0.15 Å outwards, and its 2 nearest Si (at first 2.59 Å away) move about 0.05 Å inwards. At a charge of +1, with one unpaired electron and 84% of the atoms' spin on two N, one N atom nearby moves 1.0 Å towards the site, and then has 1 N at 1.41 Å, while 3 other N atoms move 0.6 to 1.0 Å towards the site. At a charge of +2, one N atom nearby moves 1.0 Å towards the site, and then has 1 N at 1.29 Å, while 3 other N atoms move 0.6 to 1.0 Å towards the site.", "At a charge of +2, HSE06 leaves a force of 1.6 eV/Å, net of any in the perfect cell, on an atom, so that state might gain up to some tenths of an eV by relaxing.", "At a charge of 0 or above, the vacancy's holes can bond the anions around it in many ways. So further starting structures brought those anions together, or moved one towards the empty site. The most promising new structures, if any, were also relaxed in r²SCAN, and count where it finds them clearly lower. A still lower one isn't ruled out. That near the valence-band top, and at so high a charge, (+2/+1) may not lie in the gap at all, given the error of the correction for the cell's size.", "The study in r²SCAN has these doubts, which the hybrid hasn't tested. With the Fermi level at the valence-band top, Si on Mg's site and a distant vacancy of Si together cost 2.7 eV less, so there this vacancy may turn into such a pair.", "In the study in r²SCAN, the last hole at a charge of +2 is bound hardly more deeply, if at all, than one that traps itself in the perfect crystal, which gains perhaps 0.16 eV with its self-interaction avoided. So it may belong or pass to the host, and that charge may not be stable. HSE06 often makes so wide a gap too narrow, by a few tenths of an eV or, in the widest, by over 2 eV, so levels may lie further from one edge or both than is given, and one just inside the true gap may be missed."], "on_the_method": {"known_error": "This sort of defect wasn't checked systematically, but donors' levels deeper than 0.1 eV were 0.3 eV from measured ones on average, and anion vacancies' 0.5 eV."}}, "run_times": {"this_property": ["Our DFT code, r²SCAN single point (26 atoms, 32 k-points): 11 s on 4 vCPUs (AMD EPYC).", "Our DFT code, HSE06 single point with band energies (26 atoms, 3×3×3 k-mesh, bands at 4 k-points): 97 s on 16 vCPUs (AMD EPYC).", "Our DFT code, r²SCAN single point with band energies (26 atoms, 63 k-points, bands at 4 k-points): 18 s on 4 vCPUs (AMD EPYC).", "Our DFT code, r²SCAN DFPT Γ-point phonons, permittivity and Born charges with their ground state (26 atoms, 32 k-points, further k-points of its own for the field's response): 43 s on 16 vCPUs (AMD EPYC).", "pydefect, finite-size charge corrections, 26 runs: 2 to 9 s each on 4 vCPUs (AMD EPYC), summing to 82 s.", "Its runs, timed or not, include those on the perfect crystal, and the semilocal search for the defect's structures."]}}